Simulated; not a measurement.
{"formula": "ScPtGaSi", "space_group": "Amm2", "property": "orbital make-up of the electronic states", "method": {"name": "r²SCAN, with Löwdin's projections of the states", "program": "our DFT code", "known_error": "In our tests on 61 crystals, our DFT code and VASP agreed within 0.05 eV on a centre and 1 point on a share nine times in ten, but another choice of orbitals often changes a share by 10 to 60% of itself, and typically moves a centre by 0.1 eV, or by 0.3 for an early metal's d and 0.7 for a metal's p."}, "notes": ["Our DFT code projects the states on free atoms' orbitals, made orthogonal by Löwdin's method, and our own script averages over energy, so counts and shares are approximate.", "A shell's centre is the mean energy of the middle 80% of its filled states, over all its element's atoms, and its marks are the means around their 10% and 90% points. Its count includes its share of the bonds, so a formally empty shell has one too.", "Energies are from the Fermi level, and states are counted down to −12 eV, or −17 for Sc 3d, Ga 4s, Ga 4p and Si 3p. A shell may have gaps between its marks, so its centre is a mean and needn't be a level. Weight in a distant band can pull a mark far out, and the centre too.", "Densities of states are of both spins, and are converged to about 5%, except beside narrow peaks and in dips. Those at the Fermi level are averaged over about 0.1 eV, so beside a steep edge they take in its tail.", "The rest of the states lies in shells that aren't named, such as most elements' outer s, or in no orbital, as between the atoms. Most metals' empty p shells aren't projected on, so their neighbours' counts and shares take in part of that weight.", "The d shell of Sc is wide enough to take in part of the neighbours' states, so its weight in the filled states and at the Fermi level can be too high.", "These states are calculated without spin–orbit coupling, which would split Pt 5d."], "values": {"filled_shells": {"Sc 3d": {"electrons_per_atom": 1.9, "centre_eV": -2.77, "lower_mark_eV": -7.3, "upper_mark_eV": -0.5}, "Pt 5d": {"electrons_per_atom": 8.9, "centre_eV": -4.87, "lower_mark_eV": -6.7, "upper_mark_eV": -2.8}, "Ga 4s": {"electrons_per_atom": 1.1, "centre_eV": -7.9, "lower_mark_eV": -10.7, "upper_mark_eV": -3.0}, "Ga 4p": {"electrons_per_atom": 2.4, "centre_eV": -4.27, "lower_mark_eV": -9.1, "upper_mark_eV": -1.2}, "Si 3p": {"electrons_per_atom": 2.9, "centre_eV": -4.74, "lower_mark_eV": -8.6, "upper_mark_eV": -1.5}}, "states_at_the_fermi_level_per_eV_per_atom": 0.27, "mean_states_per_eV_per_atom_in_ranges_from_the_fermi_level": {"−1.5 to 0 eV": 0.28, "−0.3 to 0 eV": 0.2, "0 to 0.3 eV": 0.47, "0 to 1.5 eV": 0.57}, "shares_at_the_fermi_level_percent": {"Sc 3d": 48, "Ga 4p": 14, "Pt 5d": 13, "Si 3p": 11, "Ga 4s": 2, "the rest": 12}, "states_at_the_fermi_level_per_eV_per_atom_of_its_element": {"Sc 3d": 0.52, "Pt 5d": 0.14, "Ga 4s": 0.023, "Ga 4p": 0.16, "Si 3p": 0.12}}, "structure": {"cell": {"a": 6.362, "b": 4.18, "c": 9.717}, "sites": [["Sc", "2a", 0, 0, 0], ["Sc", "2b", 0.5, 0, 0.1596], ["Pt", "2a", 0, 0, 0.2819], ["Pt", "2b", 0.5, 0, 0.8668], ["Ga", "4c", 0.2973, 0, 0.4605], ["Si", "4c", 0.1987, 0, 0.7092]], "relaxed_in": "r²SCAN", "starting_structure": "a calculated one from the Open Quantum Materials Database"}, "ground_state": {"method": "r²SCAN", "program": "our DFT code", "energy_above_hull_meV_per_atom": 62, "magnetic_order": "none"}, "notes_on_the_results": {"notes": ["Within 1.5 eV of the Fermi level the density of states, per eV and atom and averaged over about 0.1 eV, is highest (0.88) at the upper end of that range. Within 1.5 eV of the Fermi level it is lowest (0.15) at −0.35 eV."]}, "run_times": {"this_property": ["Our DFT code, r²SCAN single point with density of states (8 atoms, 486 k-points, 3,179-point k-mesh for the density of states): 97 s on 16 vCPUs (Intel Xeon)."]}}